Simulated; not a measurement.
{"series": "Loss of L from Ir(MeCp)L as a neutral molecule, in the gas", "what_changes": "the ligand L", "about": "These values are gathered from the members' own records, and the series may have further members that aren't given here. A pair of members is compared in the methods that have both. The methods disagree on it if two put it in opposite orders, each by more than any stated margin, and it's otherwise too close to tell if one is within that margin. Signs are counted likewise. A percentage is null where the mean size is within the margin. Agreement between methods doesn't show that they're right.", "quantities": [{"quantity": "the reaction's enthalpy at 298 K, in kJ/mol", "methods_and_checks": ["Single points, in Gaussian bases, on PBE0-D3(BJ) structures, with shared vibrational and spin–orbit terms. CCSD(T) is in a triple-zeta basis, with MP2's correction to quadruple zeta. A member may never have been made. The check that follows covers only the members that are marked as within it. On 25 measured binding enthalpies of neutral ligands (mostly CO on transition metals, and amines and ethers on group 13), ωB97M-V is off by a mean of 13 kJ/mol (12%), and misses the marks that were set beforehand."], "members": [{"member": "Ir(MeCp)(cod) (L = cod, 1,5-cyclooctadiene)", "ωB97M-V": 490.4, "PBE0-D3(BJ)": 502.6, "r²SCAN-D4": 493.4, "ωB97M(2)": 536.9, "CCSD(T)": 509.3}, {"member": "Ir(MeCp)(chd) (L = chd, 1,3-cyclohexadiene)", "ωB97M-V": 456.5, "PBE0-D3(BJ)": 466.5, "r²SCAN-D4": 453.4, "ωB97M(2)": 500.8, "CCSD(T)": 473.0}, {"member": "Ir(MeCp)(C4H6) (L = C4H6, butadiene)", "ωB97M-V": 454.0, "PBE0-D3(BJ)": 463.6, "r²SCAN-D4": 448.9, "ωB97M(2)": 493.7, "CCSD(T)": 465.4}], "agreement": {"margin": 4.0, "all methods": {"on_each_member's_sign": {"agree": 3, "disagree": 0}, "on_each_pair's_order": {"agree": 2, "disagree": 0, "too_close_to_tell": 1}}, "PBE0-D3(BJ) against ωB97M-V": {"on_each_member's_sign": {"agree": 3, "disagree": 0}, "on_each_pair's_order": {"agree": 2, "disagree": 0, "too_close_to_tell": 1}, "mean_difference": 10.6, "mean_absolute_difference_as_percent_of_the_mean_size": 2.3, "mean_absolute_difference_in_changes_between_members_as_percent_of_their_mean_size": 7.1}, "r²SCAN-D4 against ωB97M-V": {"on_each_member's_sign": {"agree": 3, "disagree": 0}, "on_each_pair's_order": {"agree": 2, "disagree": 0, "too_close_to_tell": 1}, "mean_difference": -1.73, "mean_absolute_difference_as_percent_of_the_mean_size": 0.8, "mean_absolute_difference_in_changes_between_members_as_percent_of_their_mean_size": 22.3}, "ωB97M(2) against ωB97M-V": {"on_each_member's_sign": {"agree": 3, "disagree": 0}, "on_each_pair's_order": {"agree": 2, "disagree": 0, "too_close_to_tell": 1}, "mean_difference": 43.5, "mean_absolute_difference_as_percent_of_the_mean_size": 9.3, "mean_absolute_difference_in_changes_between_members_as_percent_of_their_mean_size": 18.7}, "CCSD(T) against ωB97M-V": {"on_each_member's_sign": {"agree": 3, "disagree": 0}, "on_each_pair's_order": {"agree": 2, "disagree": 0, "too_close_to_tell": 1}, "mean_difference": 15.6, "mean_absolute_difference_as_percent_of_the_mean_size": 3.3, "mean_absolute_difference_in_changes_between_members_as_percent_of_their_mean_size": 20.6}}}]}